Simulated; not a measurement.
{"formula": "Cu2Ti5S10", "space_group": "P-1", "property": "orbital make-up of the electronic states", "method": {"name": "r²SCAN, with Löwdin's projections of the states", "program": "our DFT code", "known_error": "In our tests on 61 crystals, our DFT code and VASP agreed within 0.05 eV on a centre and 1 point on a share nine times in ten, but another choice of orbitals often changes a share by 10 to 60% of itself, and typically moves a centre by 0.1 eV, or by 0.3 for an early metal's d and 0.7 for a metal's p."}, "notes": ["Our DFT code projects the states on free atoms' orbitals, made orthogonal by Löwdin's method, and our own script averages over energy, so counts and shares are approximate.", "A shell's centre is the mean energy of the middle 80% of its filled states, over all its element's atoms, and its marks are the means around their 10% and 90% points. Its count includes its share of the bonds, so a formally empty shell has one too.", "Energies are from the Fermi level, and states are counted down to −12 eV, or −17 for Ti 3d and S 3p. A shell may have gaps between its marks, so its centre is a mean and needn't be a level. Weight in a distant band can pull a mark far out, and the centre too.", "Densities of states are of both spins, and are converged to about 5%, except beside narrow peaks and in dips. Those at the Fermi level are averaged over about 0.1 eV, so beside a steep edge they take in its tail.", "The rest of the states lies in shells that aren't named, such as most elements' outer s, or in no orbital, as between the atoms. Most metals' empty p shells aren't projected on, so their neighbours' counts and shares take in part of that weight."], "values": {"filled_shells": {"Cu 3d": {"electrons_per_atom": 9.6, "centre_eV": -2.75, "lower_mark_eV": -4.6, "upper_mark_eV": -1.4}, "Ti 3d": {"electrons_per_atom": 2.7, "centre_eV": -3.56, "lower_mark_eV": null, "upper_mark_eV": -0.7}, "S 3p": {"electrons_per_atom": 4.6, "centre_eV": -4.03, "lower_mark_eV": -6.0, "upper_mark_eV": -1.8}}, "states_at_the_fermi_level_per_eV_per_atom": 0.45, "mean_states_per_eV_per_atom_in_ranges_from_the_fermi_level": {"−1.5 to 0 eV": 0.32, "−0.3 to 0 eV": 0.32, "0 to 0.3 eV": 0.64, "0 to 1.5 eV": 0.88}, "shares_at_the_fermi_level_percent": {"Ti 3d": 73, "S 3p": 16, "Cu 3d": 5, "the rest": 7}, "states_at_the_fermi_level_per_eV_per_atom_of_its_element": {"Cu 3d": 0.18, "Ti 3d": 1.12, "S 3p": 0.13}}, "structure": {"cell": {"a": 5.901, "b": 6.774, "c": 8.305, "alpha": 107.12, "beta": 110.33, "gamma": 90.51}, "sites": [["Cu", "2i", 0.1113, 0.7144, 0.2165], ["Ti", "1a", 0, 0, 0], ["Ti", "2i", 0.2007, 0.3977, 0.4039], ["Ti", "2i", 0.3973, 0.7995, 0.8015], ["S", "2i", 0.0199, 0.9474, 0.7009], ["S", "2i", 0.18, 0.4521, 0.699], ["S", "2i", 0.2207, 0.3499, 0.1021], ["S", "2i", 0.3818, 0.8544, 0.0996], ["S", "2i", 0.4203, 0.7481, 0.5049]], "relaxed_in": "r²SCAN", "starting_structure": "a calculated one from the Materials Project"}, "ground_state": {"method": "r²SCAN", "program": "our DFT code", "energy_above_hull_meV_per_atom": 45, "magnetic_order": "none"}, "notes_on_the_results": {"notes": ["Part of Ti 3d lies far down, among the s bands, which pull its lower mark down to −8.5 eV, so that isn't given as a value.", "Within 1.5 eV of the Fermi level the density of states, per eV and atom and averaged over about 0.1 eV, is highest (1.60) at +1.25 eV. Within 1.5 eV of the Fermi level it is lowest (0.055) at −0.55 eV."]}, "run_times": {"this_property": ["Our DFT code, r²SCAN single point with density of states (17 atoms, 210 k-points, 1,080-point k-mesh for the density of states): 1.9 min on 16 vCPUs (AMD EPYC)."]}}